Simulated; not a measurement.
{"formula": "Bi3TaO7", "space_group": "P-1", "property": "spin–orbit splittings at the band edges", "method": {"name": "r²SCAN with spin–orbit coupling", "program": "dft", "known_error": "In our tests on 11 semiconductors with no atom heavier than tellurium, r²SCAN's split-off energies were typically 5% under the measured ones (in Carrier and Wei, arXiv:cond-mat/0403409), while its gaps are usually too narrow, and its spin splittings have had only one test against measurement (Sakano et al., arXiv:1205.3005)."}, "notes": ["The bands, and so the gap, were made self-consistent with spin–orbit coupling, with no atom moved.", "The crystal has an inversion, which with time reversal keeps every level twofold, so no band's spins are split.", "Coordinates of k are in the reciprocal axes of the conventional cell.", "The remaining notes are on the crystal's structure and ground state.", "With spin–orbit coupling a gap in r²SCAN is usually too narrow, so it needn't be nearer the real one than the gap without."], "caution": "The crystal's structure or ground state is in some doubt; see the notes after the results.", "values": {"r²SCAN_gap_without_the_coupling_eV": 3.01, "r²SCAN_gap_with_the_coupling_eV": 2.65, "valence_top_at": "zone-boundary point k = (0.5, 0.5, 0)", "conduction_bottom_at": "near k = (0.25, 0.17, −0.42)", "valence_spin_splitting_meV": 0, "valence_spin_splitting_coefficient_α_eV_Å": 0, "conduction_spin_splitting_meV": 0, "conduction_spin_splitting_coefficient_α_eV_Å": 0}, "structure": {"cell": {"a": 6.668, "b": 6.979, "c": 7.626, "alpha": 73.2, "beta": 88.99, "gamma": 75.71}, "sites": [["Bi", "2i", 0.2596, 0.4903, 0.3798], ["Bi", "2i", 0.267, 0.5361, 0.8718], ["Bi", "2i", 0.4866, 0.0135, 0.7562], ["Ta", "1a", 0, 0, 0], ["Ta", "1b", 0, 0, 0.5], ["O", "2i", 0.0894, 0.9333, 0.7672], ["O", "2i", 0.1055, 0.6987, 0.1249], ["O", "2i", 0.1008, 0.6979, 0.5294], ["O", "2i", 0.2748, 0.0418, 0.4347], ["O", "2i", 0.2743, 0.0522, 0.0319], ["O", "2i", 0.4734, 0.3346, 0.1298], ["O", "2i", 0.4743, 0.3807, 0.689]], "relaxed_in": "r²SCAN", "starting_structure": "a guess, made by putting other elements into another crystal's structure, and relaxing or resizing it with learned potentials"}, "ground_state": {"method": "r²SCAN", "program": "dft", "energy_above_hull_meV_per_atom": 0, "magnetic_order": "none"}, "notes_on_the_results": {"notes": ["Without the coupling, neither edge is a threefold level that lies clear of the other bands, so no split-off energy is given.", "The remaining notes are on the crystal's structure and ground state.", "Learned potentials relaxed some other structures of this formula and put them higher, and DFT didn't calculate them, so one may still be lower.", "Without spin–orbit coupling, a wide gap in r²SCAN of an oxide of Bi is typically within about 10% of the measured edge of absorption."]}, "run_times": {"this_property": ["r²SCAN+SOC single point with band energies (22 atoms, 36 k-points, with a search for the band edges over many further k-points): 33 s on 16 vCPUs (AMD EPYC)."]}}